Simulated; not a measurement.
{"formula": "Au4In", "space_group": "Imma", "property": "plasma frequency and Fermi velocity", "method": {"name": "r²SCAN", "program": "The DFT code and BoltzTraP2 26.3.1", "known_error": "In our tests on 28 metals, its plasma frequencies missed the measured ones by 13% in the median and were mostly too high, most of all in the magnets Fe and FeSn, at 1.7 and 2.6 times the measured."}, "notes": ["BoltzTraP2 interpolated the bands from 1513 irreducible k-points. The sums over the Fermi surface are at 300 K, without spin–orbit coupling. The plasma frequency is Drude's, unscreened. All electrons are taken to have one mean free path λ, which isn't calculated. Correlations that make electrons heavier are left out."], "caution": "The crystal's structure or ground state is in some doubt; see the notes after the results.", "structure": {"cell": {"a": 4.205, "b": 5.861, "c": 15.078}, "sites": [["Au", "4a", 0, 0, 0], ["Au", "4e", 0, 0.25, 0.407], ["Au", "8h", 0, 0.0084, 0.1897], ["In", "4e", 0, 0.25, 0.6106]], "relaxed_in": "r²SCAN", "starting_structure": "a calculated one from the Alexandria database"}, "values": {"plasma_frequency_eV": 6.77, "rms_fermi_velocity_1e5_m_per_s": 11.1, "resistivity_times_mean_free_path_1e-16_ohm_m2": 12.5, "lowest_plasma_frequency_eV": 5.64, "highest_plasma_frequency_eV": 7.45, "resistivity_times_mean_free_path_along_best_axis_1e-16_ohm_m2": 10.5, "resistivity_times_mean_free_path_along_worst_axis_1e-16_ohm_m2": 17.6}, "ground_state": {"method": "r²SCAN", "program": "dft", "energy_above_hull_meV_per_atom": 18, "magnetic_order": "none"}, "notes_on_the_results": {"notes": ["The plasma frequency is 7.45 eV along a, 7.08 along b and 5.64 along c, with a root mean square of 6.77. On their own k-mesh, these sums have 0.27 states per eV and atom at the Fermi level.", "The resistivity times λ is 10.5 × 10⁻¹⁶ Ω m² along a, 11.3 along b and 17.6 along c, with a harmonic mean of 12.5.", "The remaining notes are on the crystal's structure and ground state.", "Another structure of this formula, one from Alexandria in space group P-1, lies 15 meV per atom below the crystal."]}, "run_times": {"this_property": ["r²SCAN single point with band energies, 8 runs (10 atoms, 240 k-points): from 14 s (bands at 485 k-points) to 45 s (bands at 320 k-points) on 16 vCPUs (Intel Xeon), summing to 3.8 min.", "BoltzTraP2, band interpolation and Boltzmann transport, 4 runs (10 atoms): from 12 s (5 bands, 77 irreducible k-points) to 22 s (6 bands, 1,513 irreducible k-points) on 4 vCPUs (AMD EPYC), summing to 63 s.", "Together these used 66 vCPU-minutes."]}}